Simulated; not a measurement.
{"formula": "Na2ZnSn2S6", "space_group": "Fdd2", "property": "relaxed structure and ground state", "method": {"name": "PBEsol", "program": "dft", "in_general": "The crystal is relaxed with density functional theory in a plane-wave PAW code, using PBEsol, a GGA functional, with spin. DFT starts from a learned potential's guess (PET-MAD or PET-OMat) where that lies near the starting structure, and from the starting structure too where the guess goes far. A few collinear magnetic orders are tried wherever a moment survives, and the relaxation keeps the starting symmetry unless such an order lowers it. All this is at 0 K, for perfectly ordered crystals, without zero-point energy, spin–orbit coupling, a Hubbard U or long-range dispersion forces."}, "values": {"volume_Å3_per_atom": 25.08, "density_g_per_cm3": 3.26, "formation_energy_eV_per_atom": -0.709, "band_gap_eV": 1.68, "least_direct_gap_eV": 1.68, "magnetic_order": "none"}, "structure": {"cell": {"a": 12.977, "b": 23.403, "c": 7.268}, "sites": [["Na", "16b", 0.0798, 0.2011, 0], ["Zn", "8a", 0, 0, 0.2371], ["Sn", "16b", 0.1221, 0.1112, 0.5111], ["S", "16b", 0.0348, 0.4208, 0.554], ["S", "16b", 0.0558, 0.3624, 0.0735], ["S", "16b", 0.1046, 0.2645, 0.67]], "relaxed_in": "PBEsol", "starting_structure": "a measured one from the Crystallography Open Database", "before_relaxation": {"space_group": "Fdd2", "cell": {"a": 12.951, "b": 23.58, "c": 7.285}, "sites": [["Na", "16b", 0.0803, 0.2028, 0], ["Zn", "8a", 0, 0, 0.2381], ["Sn", "16b", 0.1234, 0.1115, 0.511], ["S", "16b", 0.0374, 0.4209, 0.5546], ["S", "16b", 0.0545, 0.364, 0.0696], ["S", "16b", 0.1035, 0.266, 0.6728]]}}, "measured": ["Measured at an unlisted temperature: a = 12.951 Å, b = 23.580 Å and c = 7.285 Å (Yohannan and Vidyasagar, Journal of Solid State Chemistry, 2016; COD 1561496). The relaxed volume is 0.8% smaller. In the measured cell, the relaxed fractional coordinates put every atom within 0.05 Å of its measured place."], "notes_on_the_results": {"notes": ["Relaxed Na₂ZnSn₂S₆: space group Fdd2, 22 atoms in the primitive cell, 25.08 Å³ per atom, 3.26 g/cm³", "Neighbours: Na has 5 S at 2.81 to 3.24 Å [2 more S at 3.82 to 3.86 Å]. Zn has 4 S at 2.33 Å [ZnS₄ tetrahedron]. Sn has 4 S (2 at 2.38, 1 at 2.43 and 1 at 2.46 Å) [SnS₄ tetrahedron, angles 101 to 117°]. S1 has 1 Zn at 2.33 Å, 1 Sn at 2.38 Å (Zn–S–Sn 102°) and 2 Na at 2.91 and 3.24 Å. S2 has 2 Sn at 2.43 and 2.46 Å (101° apart) and 1 Na at 2.86 Å. S3 has 1 Zn at 2.33 Å, 1 Sn at 2.38 Å (Zn–S–Sn 101°) and 2 Na at 2.81 and 2.84 Å. The shortest Na–Sn distance is 3.60 Å, Zn–Sn 3.64 Å and Sn–Sn 3.77 Å.", "Formation energy: −0.709 eV per atom, from bcc Na (space group Im-3m), hcp Zn (space group P6_3/mmc), white Sn (space group I4_1/amd; PBEsol puts this form 26 meV per atom lower than grey Sn) and orthorhombic S₈ (space group Fddd).", "Magnetism: no moments survive from a start with parallel spins.", "Band gap (PBEsol): 1.68 eV, direct, at Γ."]}, "run_times": {"this_calculation": ["PBEsol single point, 2 runs (22 atoms): 20 s (75 k-points) and 24 s (20 k-points, spin-polarised) on 4 vCPUs (AMD EPYC).", "PBEsol relaxation (22 atoms, 20 k-points, 6 steps): 25 s on 4 vCPUs (AMD EPYC).", "PBEsol single point with band energies, 3 runs (22 atoms, 20 k-points): from 13 s (bands at 7 k-points) to 21 s (bands at 27 k-points) on 4 vCPUs (AMD EPYC), summing to 48 s.", "Together these used 7.8 vCPU-minutes."]}}